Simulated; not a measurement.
{"formula": "Zn4Si2O7(OH)2·H2O", "space_group": "Imm2", "property": "relaxed structure and ground state", "method": {"name": "r²SCAN0", "program": "dft", "in_general": "The crystal is relaxed with density functional theory in a plane-wave PAW code, using r²SCAN0, a hybrid of r²SCAN with a quarter of exact exchange, with spin. DFT starts from a learned potential's guess (PET-MAD or PET-OMat) where that lies near the starting structure, and from the starting structure too where the guess goes far. A few collinear magnetic orders are tried wherever a moment survives, and the relaxation keeps the starting symmetry unless such an order lowers it. All this is at 0 K, for perfectly ordered crystals, without zero-point energy, spin–orbit coupling, a Hubbard U or long-range dispersion forces. Here r²SCAN relaxes each crystal first and searches its magnetic orders. r²SCAN0 then relaxes it again on a coarser k-mesh, and its energy is corrected to the usual mesh by the change that r²SCAN shows between the two. In HSE06, where we tested it, that leaves an error of about 2 meV per atom in an insulator, and up to 20 in a metal. Where both functionals give a crystal no moments and a gap of over 0.15 eV, and r²SCAN shows that the coarser mesh displaces its structure, that is corrected in the same way."}, "notes": ["Its formula, as written here, counts as 2 formula units."], "structure": {"cell": {"a": 8.396, "b": 10.67, "c": 5.074}, "sites": [["Zn", "8e", 0.2025, 0.1628, 0], ["H", "4c", 0.3769, 0, 0.1732], ["H", "4c", 0.4112, 0, 0.6487], ["Si", "4d", 0, 0.1466, 0.507], ["O", "2a", 0, 0, 0.592], ["O", "2b", 0, 0.5, 0.0289], ["O", "4c", 0.3028, 0, 0.0295], ["O", "4d", 0, 0.1651, 0.1921], ["O", "8e", 0.1592, 0.2062, 0.6344]], "relaxed_in": "r²SCAN0", "starting_structure": "a measured one from the Crystallography Open Database", "before_relaxation": {"space_group": "Imm2", "cell": {"a": 8.367, "b": 10.73, "c": 5.115}, "sites": [["Zn", "8e", 0.2047, 0.1613, 0], ["H", "4c", 0.374, 0, 0.1904], ["H", "4c", 0.4256, 0, 0.6432], ["Si", "4d", 0, 0.1465, 0.5076], ["O", "2a", 0, 0, 0.5912], ["O", "2b", 0, 0.5, 0.0195], ["O", "4c", 0.305, 0, 0.041], ["O", "4d", 0, 0.1669, 0.1938], ["O", "8e", 0.1602, 0.2055, 0.6362]]}}, "values": {"volume_Å3_per_atom": 11.36, "density_g_per_cm3": 3.52, "formation_energy_eV_per_atom": -1.957, "band_gap_eV": 6.36, "least_direct_gap_eV": 6.59, "magnetic_order": "none"}, "measured": ["Measured at an unlisted temperature: a = 8.367 Å, b = 10.730 Å and c = 5.115 Å (Zeitschrift für Kristallographie, 1977; COD 9008269). The relaxed volume is 1.0% smaller. In the measured cell, the relaxed fractional coordinates put every atom but H within 0.06 Å of its measured place, and every H within 0.13 Å. A measured place of H is often rough, above all where it was found with X-rays, which hardly see H and put it too near the atom that it is bonded to."], "notes_on_the_results": {"notes": ["Relaxed Zn₄Si₂O₇(OH)₂·H₂O (its formula unit is taken as Zn₂H₂SiO₅): space group Imm2, 20 atoms in the primitive cell, 11.36 Å³ per atom, 3.52 g/cm³", "Neighbours: Zn has 4 O (2 at 1.94, 1 at 1.95 and 1 at 1.96 Å) [ZnO₄ tetrahedron]. H1 and H2 have 1 O at 0.96 Å, and face 1 O at 2.08 to 2.14 Å (O–H···O 154 to 169°). Si has 4 O (1 at 1.61 and 3 at 1.62 Å) [SiO₄ tetrahedron, angles 106 to 112°]. O1 has 2 Si at 1.62 Å (149° apart). O2 has 2 H at 0.96 Å (102° apart). O3 has 1 H at 0.96 Å and 2 Zn at 1.94 Å (Zn–O–Zn 128°). O4 and O5 have 1 Si at 1.61 to 1.62 Å and 2 Zn at 1.94 to 1.96 Å. The shortest Zn–Si distance is 3.03 Å, Si–Si 3.13 Å and Zn–Zn 3.25 Å.", "Formation energy: −1.957 eV per atom, from hcp Zn (space group P6_3/mmc), H₂ molecules, Si (space group Fd-3m) and O₂ molecules.", "Magnetism: no moments.", "r²SCAN had relaxed the crystal to 11.49 Å³ per atom.", "Band gap (r²SCAN0): 6.36 eV, indirect, from a point near k = (0, 0.86, 0.4) to Γ. The least direct gap is 6.59 eV, at Γ. On this structure r²SCAN's gap is 3.90 eV, and its least direct gap is 4.10 eV. Here k is in the reciprocal axes of the conventional cell."]}, "run_times": {"this_calculation": ["r²SCAN single point, 3 runs (20 atoms): from 6 s (3×3×3 k-mesh) to 45 s (45 k-points, spin-polarised) on 4 vCPUs, summing to 69 s.", "r²SCAN relaxation (20 atoms, 45 k-points, 8 steps): 1.9 min on 4 vCPUs (Intel Xeon).", "r²SCAN relaxation (20 atoms, 192 k-points, 2 steps): 13 s on 16 vCPUs (AMD EPYC).", "r²SCAN0 relaxation (20 atoms, 3×3×3 k-mesh, 7 steps): 2.6 min on 16 vCPUs (Intel Xeon).", "r²SCAN single point with band energies (20 atoms, 45 k-points, bands at 55 k-points): 7 s on 16 vCPUs (AMD EPYC).", "r²SCAN single point with band energies, 2 runs (20 atoms, 45 k-points): 16 s (bands at 15 k-points) and 17 s (bands at 24 k-points) on 4 vCPUs (AMD EPYC).", "r²SCAN0 single point with band energies (20 atoms, 32 k-points, bands at 2 k-points): 85 s on 16 vCPUs (Intel Xeon).", "Together these used 85 vCPU-minutes."]}}